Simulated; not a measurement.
{"formula": "Lu5NiPb3", "space_group": "P6_3/mcm", "property": "Raman spectrum", "method": {"name": "harmonic modes at Γ, from force constants by perturbation theory in r²SCAN", "program": "The DFT code, with our own scripts for the modes and their symmetries", "known_error": "In our tests on 8 metals, half of 23 measured Raman lines were met within 2.1%, but three were 13 to 15% off; none of those crystals had an imaginary mode at Γ."}, "notes": ["The lines' areas aren't calculated.", "The k-points can move a metal's low modes far: in our tests a denser mesh raised one by half in one metal, and made a large imaginary one real in another.", "The vibrations are calculated without spin–orbit coupling, which can shift them with such heavy atoms."], "caution": "Some of these results are doubtful; see the notes after them.", "values": {"lines_allowed_by_symmetry": 10, "strongest_line_cm-1": null, "strongest_line_percent_of_area": null, "strongest_line_efficiency_1e-9_per_cm_per_sr": null, "total_efficiency_1e-9_per_cm_per_sr": null, "lines": [{"frequency_cm-1": 35, "symmetry": "E1g", "kinetic_energy_and_motion": "Lu 51%, Pb 49%"}, {"frequency_cm-1": 56, "symmetry": "E2g", "kinetic_energy_and_motion": "Lu 52%, Pb 48%"}, {"frequency_cm-1": 66, "symmetry": "E1g", "kinetic_energy_and_motion": "Lu 99%"}, {"frequency_cm-1": 75, "symmetry": "E2g", "kinetic_energy_and_motion": "Lu 72%, Pb 28%"}, {"frequency_cm-1": 79, "symmetry": "A1g", "kinetic_energy_and_motion": "Pb 80%, Lu 20%"}, {"frequency_cm-1": 98, "symmetry": "E2g", "kinetic_energy_and_motion": "Lu 56%, Pb 44%"}, {"frequency_cm-1": 101, "symmetry": "E1g", "kinetic_energy_and_motion": "Pb 50%, Lu 50%"}, {"frequency_cm-1": 111, "symmetry": "E2g", "kinetic_energy_and_motion": "Lu 62%, Pb 38%"}, {"frequency_cm-1": 119, "symmetry": "E2g", "kinetic_energy_and_motion": "Lu 58%, Pb 42%"}, {"frequency_cm-1": 123, "symmetry": "A1g", "kinetic_energy_and_motion": "Lu 80%, Pb 20%"}], "optical_modes_by_where_symmetry_allows_them": {"Raman": "2A1g + 3E1g + 5E2g", "infrared": "3A2u + 5E1u", "neither Raman nor infrared": "3A2g + B1g + 4B1u + 2B2g + 2B2u + 4E2u"}}, "structure": {"cell": {"a": 8.919, "c": 6.533}, "sites": [["Lu", "4d", "1/3", "2/3", 0], ["Lu", "6g", 0.2364, 0, 0.25], ["Ni", "2b", 0, 0, 0], ["Pb", "6g", 0.6001, 0, 0.25]], "relaxed_in": "r²SCAN", "starting_structure": "a calculated one from the Materials Project"}, "ground_state": {"method": "r²SCAN", "program": "dft", "energy_above_hull_meV_per_atom": 12, "magnetic_order": "none"}, "notes_on_the_results": {"notes": ["In r²SCAN the crystal has no gap, so any laser would be in resonance.", "An imaginary frequency means that in r²SCAN the crystal would distort along that vibration. Moving the atoms along the vibration at 32i cm⁻¹ would lower the space group to P-62m.", "An imaginary mode, B1u at 32i cm⁻¹, isn't Raman-active, and so isn't among the lines.", "Its harmonic spectrum, by frozen waves, has a mode of 38i cm⁻¹ at M, so the crystal may distort at 0 K, and all of this is for the undistorted structure."]}, "run_times": {"this_property": ["r²SCAN DFPT Γ-point phonons with their ground state (18 atoms, 288 k-points): 30 min on 32 vCPUs (AMD EPYC)."]}}